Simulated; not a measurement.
{"formula": "CaHgO2", "space_group": "R-3m", "property": "orbital make-up of the electronic states", "method": {"name": "r²SCAN, with Löwdin's projections of the states", "program": "our DFT code", "known_error": "In our tests on 61 crystals, our DFT code and VASP agreed within 0.05 eV on a centre and 1 point on a share nine times in ten, but another choice of orbitals often changes a share by 10 to 60% of itself, and typically moves a centre by 0.1 eV, or by 0.3 for an early metal's d and 0.7 for a metal's p."}, "notes": ["Our DFT code projects the states on free atoms' orbitals, made orthogonal by Löwdin's method, and our own script averages over energy, so counts and shares are approximate.", "A shell's centre is the mean energy of the middle 80% of its filled states, over all its element's atoms, and its marks are the means around their 10% and 90% points. Its count includes its share of the bonds, so a formally empty shell has one too.", "What a shell has below the lowest energy that is counted, as in the 2s bands of N, O and F, is left out, so its count can be short.", "Energies are from the valence-band top, and states are counted down to −12 eV, or −17 for Hg 5d. A shell may have gaps between its marks, so its centre is a mean and needn't be a level. Weight in a distant band can pull a mark far out, and the centre too.", "The shares of the highest filled and the lowest empty state are means over any states that are degenerate with them. Those within 0.3 eV can differ, since a flatter band nearby can outweigh that state.", "The empty d shell of Ca is projected on for the shares, and not for the counts.", "The d shell of Ca is wide enough to take in part of the neighbours' states, so its weight in the filled states can be too high.", "These states are calculated without spin–orbit coupling, which would split Hg 5d.", "The remaining notes are on the crystal's structure and ground state.", "The gap in r²SCAN is typically 20 to 30% too narrow, by our tests."], "caution": "Some of these results are doubtful; see the notes after them.", "values": {"filled_shells": {"Hg 5d": {"electrons_per_atom": 9.6, "centre_eV": -6.26, "lower_mark_eV": -6.8, "upper_mark_eV": -4.8}, "O 2p": {"electrons_per_atom": 5.2, "centre_eV": -1.59, "lower_mark_eV": -4.5, "upper_mark_eV": -0.5}}, "shares_within_0.3_eV_of_the_valence_band_top_percent": {"O 2p": 89, "Hg 5d": 7, "Ca 3d": 2, "the rest": 2}, "shares_within_0.3_eV_of_the_conduction_band_bottom_percent": {"O 2p": 19, "Ca 3d": 8, "Hg 5d": 6, "the rest": 68}, "shares_of_the_highest_filled_state_percent": {"O 2p": 92, "Hg 5d": 7, "the rest": 1}, "shares_of_the_lowest_empty_state_percent": {"O 2p": 27, "Hg 5d": 16, "Ca 3d": 3, "the rest": 54}}, "structure": {"cell": {"a": 3.575, "c": 18.699}, "sites": [["Ca", "3a", 0, 0, 0], ["Hg", "3b", 0, 0, 0.5], ["O", "6c", 0, 0, 0.3949]], "relaxed_in": "r²SCAN", "starting_structure": "a calculated one from the Materials Project"}, "ground_state": {"method": "r²SCAN", "program": "our DFT code", "energy_above_hull_meV_per_atom": 0, "magnetic_order": "none"}, "notes_on_the_results": {"notes": ["The rest of the states lies in shells that aren't named, such as most elements' outer s, or in no orbital, as between the atoms. At the conduction-band bottom it is so large that the named shells are a poor description. Most metals' empty p shells aren't projected on, so their neighbours' counts and shares take in part of that weight."]}, "run_times": {"this_property": ["Our DFT code, r²SCAN single point with density of states, 2 runs (4 atoms, 8×8×8 k-mesh, 18×18×18 k-mesh for the density of states): 16 to 17 s each on 4 vCPUs (AMD EPYC).", "Of these, the runs added for the analysis of the shells (methods run: r²SCAN) used 68 vCPU-seconds.", "Of these, the runs added for the analysis of the band edges (methods run: r²SCAN) used 64 vCPU-seconds.", "A calculation may also rest on runs that weren't added for it."]}}